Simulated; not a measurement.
{"formula": "PuBr4", "space_group": "C2/c", "property": "relaxed structure and formation energy", "method": {"name": "r²SCAN+rVV10", "program": "dft", "known_error": "On compounds of Pa to Cm in our tests, with or without rVV10, it missed over 50 measured formation enthalpies by 0.07 to 0.08 eV per atom and 147 volumes by 2.2% on average."}, "notes": ["The values with spin–orbit coupling rest on a further run, with no atom moved and the spins started along c. All the others leave it out. With Pa to Cm we haven't tested the coupling's effect on the formation energy against measurement, and it can differ much between functionals and between programs.", "The hull is built from a list of measured and predicted phases of these elements, in the same method. Most of those were relaxed by a learned potential and then loosely by DFT, which in a few left the potential's cell as it was.", "In our tests the cohesive energies of Th to Cm missed by up to 1 eV per atom.", "The density takes Pu's mass number as 244.", "A label such as Br1 counts that element's sites, in the structure's order.", "A partly filled 5f shell has several states in r²SCAN, and a calculation can end in one that is up to 0.1 eV per atom above the lowest, with another gap and another ranking of the magnetic orders.", "The moments on plutonium are the spins alone, without the orbital moment, which opposes the spin and is usually as large or larger. The real moments on plutonium, and their order, may be quite different, or they may vanish.", "Plutonium has no stable isotope, so this crystal is radioactive.", "r²SCAN+rVV10 can choose the wrong magnetic order, or give one to a crystal that really has none."], "caution": "Some of these results are doubtful; see the notes after them.", "structure": {"cell": {"a": 12.575, "b": 7.648, "c": 7.282, "beta": 89.88}, "sites": [["Pu", "4e", 0, 0.1497, 0.25], ["Br", "8f", 0.12, 0.1208, 0.9242], ["Br", "8f", 0.1327, 0.3812, 0.3897]], "relaxed_in": "r²SCAN+rVV10", "before_relaxation": {"source": "a calculated one from the Open Quantum Materials Database", "space_group": "C2/c", "cell": {"a": 13.362, "b": 8.208, "c": 7.177, "beta": 91.85}, "sites": [["Pu", "4e", 0, 0.1446, 0.25], ["Br", "8f", 0.1148, 0.1102, 0.9256], ["Br", "8f", 0.1256, 0.3662, 0.3954]]}}, "values": {"formation_energy_eV_per_atom": -1.539, "energy_above_hull_meV_per_atom": 44, "cohesive_energy_eV_per_atom": 3.47, "band_gap_eV": 0.69, "gap_is_direct": true, "least_direct_gap_eV": 0.69, "density_g_per_cm3": 5.35, "volume_Å3_per_atom": 35.01, "magnetic_order": "ferromagnetic", "kind_of_order_is_decided_in_this_method": false, "net_moment_μB_per_formula_unit": 4.0, "formation_energy_with_spin_orbit_eV_per_atom": -1.562, "band_gap_with_spin_orbit_eV": 0.74, "dimensions_of_bonding": 1, "is_polar": false, "nearest_neighbours_Å": {"Pu–Br": 2.64}, "neighbours": {"Pu": "6 Br (2 at 2.64, 2 at 2.82 and 2 at 2.86 Å) [PuBr₆ octahedron, angles 81 to 96°]", "Br1": "2 Pu at 2.82 and 2.86 Å (99° apart)", "Br2": "1 Pu at 2.64 Å"}, "lowest_mixture_of_other_formulas": [{"formula": "PuBr3", "space_group": "C2/m", "share_of_atoms": 0.8, "formation_energy_eV_per_atom": -1.936, "structure_is_from": "the Materials Project"}, {"formula": "Br2", "share_of_atoms": 0.2}], "energy_above_that_mixture_meV_per_atom": 9}, "notes_on_the_results": {"notes": ["DFT reaches this structure both by itself and after a learned potential has taken the relaxation's first steps. No distortion of lower symmetry was looked for, except any that an order of spins or orbitals brings, so the crystal may be unstable against one.", "Through its 6 Br, Pu shares edges with 2 Pu.", "The strongest bonds, judged by their lengths, form chains, and the shortest contact between those is Br–Br at 3.82 Å.", "The formation energy is relative to distorted δ-Pu (not its usual form, antiferromagnetic in r²SCAN+rVV10, unlike the real metal) and solid Br₂.", "The crystal lies 44 meV per atom above another structure of this formula, one built by analogy with a form of ThBr₄, in space group C2/c too but 16% smaller in volume. That structure has a formation energy of −1.583 eV per atom and 29.4 Å³ per atom, and is listed with 10 atoms in its primitive cell. On its own mesh of k-points, that structure's gap is 0.3 eV in r²SCAN+rVV10 (a full calculation may find another magnetic order, and a gap that differs by about 1 eV).", "The magnetic order is undecided, since the lowest states are too close to rank with confidence.", "The gap depends on the order: in r²SCAN+rVV10 and on the same k-points, another state, with opposed spins and no net moment, has a gap that is 0.10 eV wider.", "The band gap is direct, at Γ. Both edges of the gap belong to the majority spin. r²SCAN puts the filled 5f levels of plutonium too high and the empty ones too low, so the real gap may be much wider than r²SCAN's, as it was by 1.5 to 2 eV in our tests of three dioxides."]}, "run_times": {"relaxation_and_ground_state": ["The learned potential PET-OMat, first guess at the structure, which DFT may not use (10 atoms): 7 s on 4 vCPUs (AMD EPYC).", "r²SCAN+rVV10 single point, 7 runs (10 atoms, spin-polarised): from 62 s (32 k-points, light settings) to 98 s (30 k-points) on 4 vCPUs (Intel Xeon), summing to 9.2 min.", "r²SCAN+rVV10 single point, 18 runs (spin-polarised): from 20 s (10 atoms, 48 k-points, light settings) to 3.0 min (40 atoms, 12 k-points, light settings) on 16 vCPUs (Intel Xeon), summing to 15 min.", "r²SCAN+rVV10 relaxation, 7 runs (spin-polarised): from 35 s (10 atoms, 30 k-points, 2 steps) to 3.6 min (10 atoms, 50 k-points, 15 steps) on 16 vCPUs (Intel Xeon), summing to 13 min.", "r²SCAN+rVV10 single point with band energies, 3 runs (10 atoms, spin-polarised): from 34 s (36 k-points, bands at 15 k-points) to 55 s (144 k-points, bands at 106 k-points) on 16 vCPUs (Intel Xeon), summing to 2.4 min.", "r²SCAN+rVV10+SOC single point with band energies (10 atoms, 36 k-points, bands at 15 k-points): 1.9 min on 16 vCPUs (Intel Xeon).", "Together these used 9.2 vCPU-hours."]}}